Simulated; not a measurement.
{"formula": "CaPdIn2", "space_group": "Cmcm", "property": "plasma frequency and Fermi velocity", "method": {"name": "r²SCAN", "program": "The DFT code and BoltzTraP2 26.3.1", "known_error": "In our tests on 28 metals, its plasma frequencies missed the measured ones by 13% in the median and were mostly too high, most of all in the magnets Fe and FeSn, at 1.7 and 2.6 times the measured."}, "notes": ["BoltzTraP2 interpolated the bands from 1400 irreducible k-points. The sums over the Fermi surface are at 300 K, without spin–orbit coupling. The plasma frequency is Drude's, unscreened. All electrons are taken to have one mean free path λ, which isn't calculated. Correlations that make electrons heavier are left out."], "caution": "Some of these results are doubtful; see the notes after them.", "values": {"plasma_frequency_eV": 4.78, "rms_fermi_velocity_1e5_m_per_s": 7.04, "resistivity_times_mean_free_path_1e-16_ohm_m2": 16.0, "lowest_plasma_frequency_eV": 4.12, "highest_plasma_frequency_eV": 5.36, "resistivity_times_mean_free_path_along_best_axis_1e-16_ohm_m2": 13.4, "resistivity_times_mean_free_path_along_worst_axis_1e-16_ohm_m2": 20.9}, "structure": {"cell": {"a": 4.471, "b": 10.431, "c": 7.8}, "sites": [["Ca", "4c", 0, 0.0658, 0.25], ["Pd", "4c", 0, 0.7836, 0.25], ["In", "8f", 0, 0.3547, 0.0531]], "relaxed_in": "r²SCAN", "starting_structure": "a calculated one from the Materials Project"}, "ground_state": {"method": "r²SCAN", "program": "dft", "energy_above_hull_meV_per_atom": 0, "magnetic_order": "none"}, "notes_on_the_results": {"notes": ["The plasma frequency is 5.36 eV along c, 4.78 along a and 4.12 along b, with a root mean square of 4.78.", "The resistivity times λ is 13.4 × 10⁻¹⁶ Ω m² along c, 15.5 along a and 20.9 along b, with a harmonic mean of 16.0.", "These figures aren't quite converged: between the two densest k-meshes that were used, the lowest, the middle and the highest plasma frequency differ by 0.08, 0.04 and 0.39 eV, and their root mean square by 3%."]}, "run_times": {"this_property": ["r²SCAN single point with band energies (8 atoms, 240 k-points, bands at 90 k-points): 12 s on 4 vCPUs (AMD EPYC).", "r²SCAN single point with band energies, 6 runs (8 atoms, 240 k-points): from 8 s (bands at 320 k-points) to 50 s (bands at 1,400 k-points) on 16 vCPUs, summing to 2.5 min.", "BoltzTraP2, band interpolation and Boltzmann transport, 4 runs (8 atoms, 5 bands): from 7 s (90 irreducible k-points) to 14 s (1,400 irreducible k-points) on 4 vCPUs (AMD EPYC), summing to 36 s.", "Together these used 42 vCPU-minutes."]}}